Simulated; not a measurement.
{"formula": "MgPdAgGa", "space_group": "F-43m", "property": "surface energy and work function", "of": {"face": "(1 1 0)", "termination": "MgPdAgGa, with MgPdAgGa at 2.24 Å beneath it as cut"}, "method": {"name": "r²SCAN on a slab", "program": "dft", "known_error": "In our r²SCAN tests, work functions were 0.2 eV too low on average and up to 0.7 (37 faces of 16 crystals), and five elements' mean surface energies within 21% of measurement; compounds' are untested."}, "notes": ["The surface stress is rough: in our test on one face of a metal, it went from 0.8 to 1.9 N/m with the mesh and the thickness.", "The cut breaks 14.1 Mg–Ga (3.16 Å), 14.1 Pd–Ag (3.16 Å), 7.1 Ag–Ga (2.74 Å), 7.1 Mg–Ag (2.74 Å), 7.1 Mg–Pd (2.74 Å) and 7.1 Pd–Ga (2.74 Å) bonds per nm², for the two new faces together.", "The slab is bare and stoichiometric. A learned potential (PET-OMat) chose its cut and starting positions, from which r²SCAN relaxed it. A reconstruction may have been missed, and no other thickness was tried."], "values": {"surface_energy_J_per_m2": 0.97, "work_function_eV": 4.36, "tensile_surface_stress_averaged_over_directions_N_per_m": 2.0, "outer_atoms_move_out_from_slab_middle_A": {"Mg": 0.15, "Pd": -0.2, "Ag": 0.08, "Ga": 0.02}}, "structure": {"cell": {"a": 6.327}, "sites": [["Mg", "4a", 0, 0, 0], ["Pd", "4c", 0.25, 0.25, 0.25], ["Ag", "4d", 0.75, 0.75, 0.75], ["Ga", "4b", 0.5, 0.5, 0.5]], "relaxed_in": "r²SCAN", "starting_structure": "a calculated one from the Open Quantum Materials Database", "slab": {"atoms": 28, "thickness_A": 15.7, "surface_cell": {"a": 4.47, "b": 6.33, "gamma": 90.0}}}, "ground_state": {"method": "r²SCAN", "program": "dft", "energy_above_hull_meV_per_atom": 40, "magnetic_order": "none"}, "run_times": {"this_property": ["The learned potential PET-OMat, first guess at the structure, which DFT may not use (4 atoms): 5 s on 4 vCPUs (AMD EPYC).", "The learned potential PET-OMat, screening and relaxations of candidate slabs, 3 runs (at most 112 atoms): from 35 s (1 face) to 2.5 min (8 faces) on 16 vCPUs, summing to 3.9 min.", "r²SCAN relaxation in a fixed cell, 5 runs (cell with vacuum): from 9 s (16 atoms, 81 k-points, 4 steps) to 52 s (32 atoms, 45 k-points, 4 steps) on 16 vCPUs, summing to 2.6 min.", "r²SCAN single point, 6 runs: from 13 s (16 atoms, 169 k-points, cell with vacuum) to 45 s (20 atoms, 169 k-points, cell with vacuum) on 16 vCPUs, summing to 3.5 min.", "r²SCAN single point, 4 runs: from 30 s (4 atoms, 3,042 k-points) to 60 s (4 atoms, 3,393 k-points) on 4 vCPUs (AMD EPYC), summing to 2.9 min.", "Together these used 2.8 vCPU-hours.", "These runs were for 5 cuts of its faces together."]}}